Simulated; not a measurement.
{"step": "As–H → bare As + H in a nearby bond", "site": "a dangling bond on As, backed by two Ga and one Al", "place": "1.0 Å into the GaAs from interface 2, the lower As-terminated (001) face of GaAs under Al₂O₃", "stack": "Al₂O₃ on As-terminated GaAs(001)", "series": ["H that leaves one passivated site, to end in a nearby bond (at H107, a dangling bond on As, backed by two Ga and one Al) in a stack of Al₂O₃ on As-terminated GaAs(001), by the charge", "the step X–H → bare X + H in a nearby bond (X is the site's own atom), at the dangling bonds in a stack of Al₂O₃ on As-terminated GaAs(001)"], "model": "The clean cell has 242 atoms and is 11.3 × 11.3 Å in the plane. It repeats 19 Å of GaAs and 12 Å of amorphous Al₂O₃, with no vacuum. The cell is a periodic stack of 19 Å of GaAs(001), at its own r²SCAN lattice in the plane, and 12 Å of amorphous Al₂O₃, of about 3.1 g/cm³. The channel's two faces have 12 As–Al and 4 As–H bonds, and 4 As–As between their own atoms. The film has just enough oxygen to close every shell. The learned potentials NEP89 and PET-MAD melted the film and cooled it over about 110 ps, with restraints that kept the faces' chosen bonds, the layers and a small dipole, and kept it from crystallising. It was chosen from several such quenches for a clean gap and a weak field in the channel, in r²SCAN. r²SCAN made and undid 24 defects in it, to let it settle, and relaxed its atoms and its period. A real interface has many local structures, and this is only one model. Its faces' As was allowed to bond to the film's metal but not to O, which sets a large dipole. Eight As atoms there are threefold. In HSE06 the film's bands, and probably its defects' levels with them, lie 1.0 eV lower against the channel than on a cation-terminated (001) face, and the barrier for electrons is 0.4 eV in place of 1.4. Measured barriers are nearer the latter.", "method": "Plane-wave PAW DFT in our DFT code, with waves that fade out about a cutoff of 510 eV and end at 561, the one k-point (¼, ¼, ¼) and 0.01 eV of Gaussian smearing. A model of springs sketched routes for this step, with its possible partners and the sides from which they meet. A learned potential followed those, and proposed 4 routes. The meta-GGA r²SCAN took a single point at each one's top, and relaxed the ends of each, with all atoms free in a fixed lattice. It ran a climbing-image nudged elastic band of five inner images on 3 of them, and the one with about the lowest top is given, with a preference for the named bonds and for low ends. The screened hybrid HSE06 then relaxed that route's ends and band again. The values in the double range-separated hybrid HISS are single points on HSE06's structures. The values in the GGA RPBE are single points on r²SCAN's structures. The periodic images of each stage's fitted dipole are removed by this study's own model of layered dielectrics. Every functional's start, top and end were solved with a search for lower electronic states. This is one step at one site of one model, and another mechanism can be lower. The energies have no vibrations, tunnelling or temperature.", "known_errors": "Against 10 measured activation energies of H₂'s reaction with dangling bonds and of the H's loss, with zero-point terms, HSE06 was 0.35 eV off on average (16% of their size). That missed our marks, but beat predicting no change between like cases. The others' mean misses were: HISS 0.36 eV (17%), r²SCAN 0.39 eV (18%). At the Si and Ge of a channel, its barriers counted from H₂ in the gas were on average 0.33 eV too low (21%), and its energies to free an H atom 0.48 eV too high (18%). Some of the measured barriers count from H₂ dissolved in the oxide, which could move that first error by 0.1 eV (6%) either way. Those are all in Si, SiGe, SiC or SiO₂, and no other material's, passivant's or step's energy was checked. In 162 cases drawn at random, a wider search from another seed found a top over 0.1 eV lower in r²SCAN for 11, by up to 1.05 eV (65% of its barrier). In 124 cases, VASP's r²SCAN barrier on the same structures differed by 0.01 eV on average (0.9%).", "notes": ["In HSE06 and r²SCAN H243 ends on As17 alone, and not midway in a bond.", "In r²SCAN another route's end, with the products placed otherwise, lies 0.74 eV under this one's, so the barrier from there is that much higher."], "conventions": "The reaction energy is the end's less the start's. Each is this route's own local minimum, with the reactants or the products side by side, and their lowest form can lie well under it. Atoms keep their numbers in the clean stack, but for added ones and the site's own H, which follow those, and z runs across the layers. Each near atom is given in one periodic image, so a bond may cross the cell's edge. An IAO charge is an atom's charge in our DFT code's intrinsic atomic orbitals.", "bonds_in_HSE06": {"broken": ["As3–H243", "Ga12–As17"], "formed": ["As17–H243"]}, "barrier_eV": {"HSE06": 1.69, "HISS": 1.81, "r²SCAN": 1.59, "RPBE": 1.56}, "reverse_barrier_eV": {"HSE06": 0.51, "HISS": 0.63, "r²SCAN": 0.47, "RPBE": 0.34}, "reaction_energy_eV": {"HSE06": 1.18, "HISS": 1.18, "r²SCAN": 1.12, "RPBE": 1.22}, "agreement_of_the_functionals": {"spread_of_the_barrier": "0.25 eV, or 15% of HSE06's barrier", "all_give_the_reaction_energy_one_sign": true}, "paths": {"HSE06": {"distance_along_it_angstrom": [0.0, 0.68, 1.55, 2.27, 2.84, 3.38, 3.97], "uncorrected_energy_eV": [0.0, 0.11, 0.81, 1.69, 1.45, 1.24, 1.19], "lengths_angstrom": {"As3–H243": [1.52, 1.51, 1.55, 2.15, 2.75, 3.25, 3.63], "Ga12–As17": [2.47, 2.5, 2.74, 3.07, 3.32, 3.46, 3.5], "Ga12–H243": [2.92, 2.65, 2.12, 1.96, 1.99, 1.99, 2.03], "As17–H243": [3.34, 2.89, 2.27, 1.71, 1.55, 1.53, 1.53]}}, "r²SCAN": {"distance_along_it_angstrom": [0.0, 0.68, 1.54, 2.26, 2.79, 3.4, 3.87], "uncorrected_energy_eV": [0.0, 0.12, 0.8, 1.59, 1.37, 1.16, 1.13], "lengths_angstrom": {"As3–H243": [1.52, 1.51, 1.56, 2.16, 2.72, 3.29, 3.57], "Ga12–As17": [2.47, 2.5, 2.73, 3.05, 3.29, 3.45, 3.48], "Ga12–H243": [2.91, 2.65, 2.12, 1.93, 1.96, 1.97, 2.0], "As17–H243": [3.35, 2.91, 2.26, 1.73, 1.57, 1.53, 1.53]}}}, "hydrogen's_vibrations_in_r²SCAN": {"moving_atoms_with_all_others_held": ["H243"], "harmonic_modes_per_cm": {"start": [565, 608, 2065], "top": ["432i", 726, 1039], "end": [447, 534, 2005]}, "zero_point_energy_to_add_eV": {"barrier": {"H": -0.091, "D": -0.065}, "reverse_barrier": {"H": -0.076, "D": -0.054}, "reaction_energy": {"H": -0.016, "D": -0.011}}}, "rates": {"about": "Estimates as (kT/h) exp(−barrier/kT), with any zero-point term above, and with no entropy or tunnelling. They are for atoms that already lie as at that end, so the supply of a reactant isn't in them. A barrier under 0.15 eV has none, nor has a path with no top between its ends, or an end that is held or that lies over a dip. The isotope ratio is from the harmonic partition functions of the modes above. An error of 0.1 eV is a factor of 18 at 125 °C, and of 6 at 400 °C.", "forward at 125 °C": {"log10_per_second": {"HSE06": -7.3, "HISS": -8.8, "r²SCAN": -6.1, "RPBE": -5.7}, "spread_in_decades": 3.1, "rate_over_that_with_D_for_every_moving_H": 2.4}, "forward at 400 °C": {"log10_per_second": {"HSE06": 1.2, "HISS": 0.3, "r²SCAN": 1.9, "RPBE": 2.1}, "spread_in_decades": 1.8, "rate_over_that_with_D_for_every_moving_H": 1.8}, "reverse at 125 °C": {"log10_per_second": {"HSE06": 7.4, "HISS": 5.9, "r²SCAN": 7.9, "RPBE": 9.6}, "spread_in_decades": 3.7, "rate_over_that_with_D_for_every_moving_H": 2.2}, "reverse at 400 °C": {"log10_per_second": {"HSE06": 9.9, "HISS": 9.0, "r²SCAN": 10.2, "RPBE": 11.2}, "spread_in_decades": 2.2, "rate_over_that_with_D_for_every_moving_H": 1.8}}, "electrons_in_HSE06": {"gap of GaAs, eV": 1.25, "start": {"iao_charges": {"H243": 0.03, "As3": -0.13, "Ga12": 0.09, "As17": -0.09}}, "top": {"iao_charges": {"H243": 0.06, "As3": -0.31, "Ga12": 0.16, "As17": -0.09}, "localised orbitals over the valence edge of GaAs": [{"eV": -0.04, "spin": "both", "filling": 1.0, "largest_shares": {"As3": 0.29, "As6": 0.17, "As17": 0.09, "H243": 0.06}}]}, "end": {"iao_charges": {"H243": -0.03, "As3": -0.34, "Ga12": 0.14, "As17": 0.06}, "localised orbitals over the valence edge of GaAs": [{"eV": -0.73, "spin": "both", "filling": 1.0, "largest_shares": {"As3": 0.18, "As6": 0.12, "As2": 0.04}}]}}, "ends_in_HSE06": {"start": [{"atom": "H243", "bonds_angstrom": {"As3": 1.52}}, {"atom": "As3", "bonds_angstrom": {"H243": 1.52, "Ga11": 2.437, "Ga12": 2.476, "Al184": 2.786}, "bond_angles_degrees": [90.5, 91.6, 93.9, 103.7, 118.9, 137.0]}, {"atom": "Ga12", "bonds_angstrom": {"As2": 2.439, "As17": 2.468, "As3": 2.476, "As20": 2.518}, "bond_angles_degrees": [98.3, 105.4, 105.5, 110.8, 114.5, 120.4]}, {"atom": "As17", "bonds_angstrom": {"Ga27": 2.447, "Ga26": 2.451, "Ga12": 2.468, "Ga9": 2.514}, "bond_angles_degrees": [105.9, 106.0, 108.7, 109.0, 111.1, 116.0]}], "end": [{"atom": "H243", "bonds_angstrom": {"As17": 1.525}}, {"atom": "As3", "bonds_angstrom": {"Ga12": 2.348, "Ga11": 2.405, "Al184": 2.73}, "bond_angles_degrees": [102.1, 113.2, 134.0]}, {"atom": "Ga12", "bonds_angstrom": {"As3": 2.348, "As2": 2.399, "As20": 2.463}, "bond_angles_degrees": [115.0, 119.5, 124.0]}, {"atom": "As17", "bonds_angstrom": {"H243": 1.525, "Ga27": 2.462, "Ga26": 2.465, "Ga9": 2.536}, "bond_angles_degrees": [94.6, 99.4, 109.7, 111.5, 114.8, 122.2]}]}, "near_atoms_in_HSE06_angstrom": {"start": {"H243": [-1.24, 0.36, -1.35], "As17": [0.04, -1.24, 1.28], "Ga12": [1.43, 0.18, -0.18], "As3": [-0.17, 1.42, -1.61], "Ga9": [-1.45, -2.56, -0.25], "Ga27": [-1.34, 0.21, 2.69], "Ga11": [-1.24, 2.97, -0.07], "As2": [2.35, -1.57, -1.6], "As24": [-2.77, 1.59, 1.25], "As20": [2.96, 1.65, 1.18], "As6": [-2.99, -1.62, -1.83], "Ga16": [-4.03, 0.2, -0.48], "Ga26": [1.43, -2.55, 2.82], "O196": [-0.12, -0.87, -4.12], "Al184": [-0.13, 0.98, -4.36], "Al154": [2.72, -0.27, -3.63], "O125": [1.73, 1.14, -4.19], "Ga13": [4.1, -2.41, -0.12], "Al180": [-1.97, -1.22, -4.19], "As22": [-2.67, -3.92, 1.42], "O215": [-1.97, 0.75, -4.62], "As38": [-2.76, -1.16, 4.17], "O208": [-0.14, 2.86, -4.58], "Al221": [1.78, 2.95, -4.5], "Ga15": [4.62, 3.09, 0.01], "As33": [0.09, -4.03, 4.22], "O116": [1.75, 4.67, -3.88]}, "top, those over 0.1 Å from the start": {"H243": [0.0, 0.0, 0.0], "Ga12": [1.81, 0.57, -0.47], "As20": [3.06, 1.75, 1.26]}, "end, those over 0.1 Å from the start": {"H243": [0.83, -0.39, 0.81], "As17": [-0.11, -1.42, 1.43], "Ga12": [1.8, 0.68, -0.61], "As3": [0.31, 1.99, -1.88], "Ga9": [-1.46, -2.63, -0.35], "Ga11": [-1.09, 2.95, -0.17], "As2": [2.33, -1.46, -1.56], "As24": [-2.67, 1.61, 1.19], "As20": [3.05, 1.73, 1.23], "Ga26": [1.49, -2.6, 2.89], "O125": [1.72, 1.08, -4.38]}}, "other_routes_in_r²SCAN": ["Its top lies 0.21 eV over the given one's.", "Its top lies 0.17 eV over the given one's."], "run_times": ["r²SCAN relaxation in our DFT code (242 atoms): 146 s on 16 vCPUs (AMD EPYC).", "r²SCAN single point with a search for lower states in our DFT code, 4 runs (242 atoms): 100 to 255 s each on 32 vCPUs (AMD EPYC, AMD EPYC 9755, Intel Xeon).", "sketches of the reaction's routes from a model of springs: 5 s on 2 vCPUs (AMD EPYC).", "searches for saddles and their ends with a learned potential, and not DFT (242 atoms): 44 s on one shared H100.", "r²SCAN single point in our DFT code, 4 runs (242 atoms): 95 to 188 s each on 16 vCPUs (Intel Xeon, Intel Xeon 6975P-C).", "r²SCAN relaxation of a reaction's end in our DFT code, 8 runs (242 atoms): 188 to 404 s each on 16 vCPUs (Intel Xeon).", "r²SCAN elastic band in our DFT code, 3 runs (242 atoms): 809 to 1,213 s each on 32 vCPUs (AMD EPYC 9755, Intel Xeon).", "HSE06 relaxation in our DFT code (242 atoms): 32 s on one H200.", "HSE06 single point with a search for lower states in our DFT code (242 atoms): 48 s on one H200.", "HSE06 relaxation of a reaction's end in our DFT code, 2 runs (242 atoms): 288 to 892 s each on 32 vCPUs (AMD EPYC, Intel Xeon).", "HSE06 elastic band in our DFT code (242 atoms): 2,229 s on 60 vCPUs (AMD EPYC).", "HSE06 single point with a search for lower states in our DFT code, 3 runs (242 atoms): 46 to 47 s each on one H100.", "HISS single point with a search for lower states in our DFT code, 3 runs (242 atoms): 62 to 63 s each on one H100.", "HISS single point with a search for lower states in our DFT code (242 atoms): 74 s on one H200.", "RPBE single point with a search for lower states in our DFT code, 4 runs (242 atoms): 91 to 224 s each on 32 vCPUs (AMD EPYC, AMD EPYC 9755).", "r²SCAN displacements of hydrogen in our DFT code, 3 runs (242 atoms): 266 to 647 s each on 16 vCPUs (AMD EPYC, Intel Xeon)."]}